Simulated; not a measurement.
{"material": "Ru(0001) on HfO₂(001) (baddeleyite structure)", "family": "metal films on oxides and halides", "design": {"metal": "Ru(0001)", "substrate": "HfO2(001)"}, "interface": "Ru(0001) on HfO₂(001) (baddeleyite structure)", "metal_structure": "hcp", "model": "A clean film on a clean face, at 0 K. It is strained to a common cell with at least six of its atoms to a layer, and never to a smaller one or a multiple of that, even where the two lattices match, so it usually meets the face at many different sites. The work of adhesion is the work to part them, or twice the metal's surface energy if that is less. The contact angle follows from it by the Young–Dupré equation.", "method": "r²SCAN+rVV10 with PAW at 450 eV, in the DFT code. The learned potential PET-MAD searched for the face's reconstruction and the film's placing, and DFT relaxed the lowest that it found, with the ceramic's lower half held and the film's outer layers rigid. There is no dipole correction. Each material's crystal and surface energy, and an insulator's band edges, were calculated once beforehand, and aren't among this design's timed runs.", "check_against_measurements": {"summary": "The work of adhesion was compared with published wetting, mostly read at second hand (Harding 1970, Ogino 1973, Li 1992, Gladkikh 2015, and others). Nearly all is of liquid drops, whose works were divided by 0.78, the median ratio of the liquids' measured tensions to the calculated surface energies. On 46 pairs, changes were 0.73 J/m² off, against 0.84 for predicting none, but changes of substrate alone were no better than predicting none, and Fe, Co and Ni on silica came out about 1 J/m² too low. So the least change is supported only for a change of metal. A single contact angle, fitted to all pairs, does better, at 0.60. Pairs that reacted in the laboratory were left out, though some are allowed here, such as Ti on MgO. The angle was not scored, and the height and the barrier are unchecked. Three pairs that were found later, on Y₂O₃ and BaTiO₃, were missed by 0.4 to 0.6 J/m², and leave those figures nearly as they are. Only 16 of the listed crystals were compared, so the rest are unchecked, as are films of Sb, Bi and compounds.", "properties": {"work of adhesion": {"bar": "missed, with an error in a change of 0.73 J/m² where at most 0.45 was allowed, and 73% of signs right where 80% were needed", "least_change_taken_as_resolved": "0.8 J/m²"}}, "failed": {"a work of adhesion's change between two substrates": "an error in a change of 0.68 J/m², against a bar of 0.45 and 0.60 for predicting no change"}}, "work_of_adhesion_J_per_m2": 1.64, "work_to_part_J_per_m2": 1.64, "work_to_part_before_sides_relax_J_per_m2": 1.94, "work_to_part_by_PET_MAD_J_per_m2": 1.06, "contact_angle_degrees": 120, "metal_surface_energy_J_per_m2": 3.24, "ceramic_surface_energy_mean_of_both_faces_J_per_m2": 2.01, "first_layer_above_highest_ceramic_atom_angstrom": 1.76, "first_layer_to_nearest_ceramic_atom": {"Ru–O": {"least_angstrom": 2.01, "mean_angstrom": 2.51}, "Ru–Hf": {"least_angstrom": 2.9, "mean_angstrom": 3.17}}, "area_angstrom2": 79.2, "film_principal_strains": [0.0355, -0.0652], "angle_as_laid_between_film_shortest_in_plane_bond_and_face_shortest_repeat_degrees": 8.3, "k_mesh": [4, 3, 1], "electron_barrier_with_HSE06_edges_eV": 1.95, "ceramic_HSE06_gap_on_its_mesh_eV": 5.71, "barrier_range_over_the_middle_atoms_eV": 0.52, "barrier_definition": "The bulk's HSE06 conduction edge, lined up on the electrostatic potential at the slab's middle atoms, less the slab's r²SCAN+rVV10 Fermi level. The range is the span of those atoms' line-ups. That span is between single sites of a thin, relaxed slab, and isn't the mean's error. In 101 test designs the innermost atoms alone moved the mean by at most about 0.25 eV.", "bulk_HSE06_and_r2SCAN_edges_seconds_on_16_CPUs": 60, "structure_relaxed_by_PET_MAD": {"cell_angstrom": [[5.092, 5.184, 0.0], [-10.185, 5.184, 0.0], [0.0, 0.0, 29.273]], "elements": ["O", "O", "O", "O", "O", "O", "Hf", "Hf", "Hf", "Hf", "Hf", "Hf", "O", "O", "O", "O", "O", "O", "O", "O", "O", "O", "O", "O", "Hf", "Hf", "Hf", "Hf", "Hf", "Hf", "O", "O", "O", "O", "O", "O", "O", "O", "O", "O", "O", "O", "Hf", "Hf", "Hf", "Hf", "Hf", "Hf", "O", "O", "O", "O", "O", "O", "O", "O", "O", "O", "O", "O", "Hf", "Hf", "Hf", "Hf", "Hf", "Hf", "O", "O", "O", "O", "O", "O", "Ru", "Ru", "Ru", "Ru", "Ru", "Ru", "Ru", "Ru", "Ru", "Ru", "Ru", "Ru", "Ru", "Ru", "Ru", "Ru", "Ru", "Ru", "Ru", "Ru", "Ru", "Ru", "Ru", "Ru", "Ru", "Ru", "Ru", "Ru", "Ru", "Ru", "Ru", "Ru", "Ru", "Ru", "Ru", "Ru", "Ru", "Ru", "Ru", "Ru", "Ru", "Ru", "Ru", "Ru", "Ru", "Ru", "Ru", "Ru", "Ru", "Ru", "Ru", "Ru"], "positions_angstrom": [[-3.605, 6.698, 5.5], [1.488, 1.514, 5.5], [1.488, 6.698, 5.5], [-6.39, 4.166, 5.854], [3.794, 4.166, 5.854], [-1.298, 4.166, 5.854], [-4.824, 5.422, 6.414], [-9.917, 5.422, 6.414], [0.268, 5.422, 6.414], [-2.47, 7.946, 6.657], [2.623, 2.762, 6.657], [-2.47, 2.762, 6.657], [-0.964, 6.73, 7.155], [-6.056, 6.73, 7.155], [-0.964, 1.546, 7.155], [-4.054, 9.055, 7.583], [1.038, 3.871, 7.583], [-4.054, 3.871, 7.583], [-3.684, 6.386, 8.057], [-8.776, 6.386, 8.057], [1.408, 6.386, 8.057], [-6.828, 3.508, 8.587], [3.356, 3.508, 8.587], [-1.736, 3.508, 8.587], [-0.063, 7.555, 8.974], [-5.155, 7.555, 8.974], [-0.063, 2.372, 8.974], [-8.012, 4.947, 9.362], [2.172, 4.947, 9.362], [-2.92, 4.947, 9.362], [-1.264, 6.111, 9.732], [-6.357, 6.111, 9.732], [-1.264, 0.927, 9.732], [-4.505, 9.028, 10.377], [0.587, 3.844, 10.377], [-4.505, 3.844, 10.377], [-4.025, 6.503, 10.707], [1.057, 1.319, 10.722], [1.061, 6.506, 10.713], [-7.236, 4.226, 11.226], [2.931, 4.238, 11.255], [-2.142, 4.237, 11.24], [-0.515, 5.413, 11.618], [-5.595, 5.39, 11.594], [4.579, 5.394, 11.611], [-3.365, 8.008, 12.014], [1.708, 2.824, 12.023], [-3.357, 2.823, 12.005], [-1.689, 6.827, 12.477], [-6.786, 6.823, 12.427], [-1.692, 1.643, 12.468], [-4.862, 9.152, 12.931], [0.213, 3.974, 12.974], [-4.854, 3.941, 12.885], [-4.388, 6.528, 13.451], [0.655, 1.342, 13.485], [0.699, 6.536, 13.468], [-2.498, 8.826, 13.849], [2.534, 3.552, 13.898], [-2.492, 3.629, 13.894], [-0.849, 7.757, 14.266], [-6.051, 7.568, 14.275], [-0.981, 2.368, 14.337], [-8.772, 5.011, 14.65], [1.369, 4.981, 14.638], [-3.518, 5.133, 14.674], [-1.872, 6.311, 15.24], [-7.074, 6.11, 15.163], [3.088, 5.998, 15.141], [-5.085, 4.086, 15.331], [-5.056, 8.903, 15.396], [-0.062, 3.774, 15.558], [-3.195, 13.418, 17.435], [-7.13, 10.652, 17.259], [-9.861, 10.199, 17.351], [-5.902, 13.048, 17.39], [-8.733, 12.595, 17.371], [-11.565, 12.128, 17.262], [-14.204, 11.8, 17.403], [-7.558, 14.967, 17.447], [-10.254, 14.586, 17.346], [-13.01, 14.195, 17.443], [-15.69, 13.84, 17.364], [-11.905, 16.575, 17.268], [-4.368, 11.04, 17.406], [-7.006, 9.12, 19.432], [-5.884, 11.483, 19.462], [-8.593, 11.088, 19.422], [-4.673, 13.877, 19.519], [-7.426, 13.471, 19.49], [-10.197, 13.067, 19.42], [-12.891, 12.671, 19.5], [-11.311, 10.704, 19.486], [-9.02, 15.466, 19.476], [-11.703, 15.092, 19.437], [-14.493, 14.667, 19.499], [-15.691, 12.278, 19.432], [-3.089, 11.878, 19.475], [-3.235, 13.383, 21.646], [-7.152, 10.592, 21.646], [-9.894, 10.193, 21.646], [-5.977, 12.985, 21.646], [-8.719, 12.586, 21.646], [-11.461, 12.187, 21.646], [-14.203, 11.788, 21.646], [-7.544, 14.978, 21.646], [-10.286, 14.58, 21.646], [-13.028, 14.181, 21.646], [-15.77, 13.782, 21.646], [-11.852, 16.574, 21.646], [-4.41, 10.991, 21.646], [-7.021, 9.13, 23.774], [-5.846, 11.523, 23.774], [-8.588, 11.124, 23.774], [-4.671, 13.915, 23.774], [-7.413, 13.516, 23.774], [-10.155, 13.118, 23.774], [-12.897, 12.719, 23.774], [-11.33, 10.725, 23.774], [-8.98, 15.51, 23.774], [-11.722, 15.111, 23.774], [-14.464, 14.713, 23.774], [-15.639, 12.32, 23.774], [-3.104, 11.921, 23.774]]}, "structure_relaxed_by_DFT": {"cell_angstrom": [[5.092, 5.184, 0.0], [-10.185, 5.184, 0.0], [0.0, 0.0, 29.273]], "elements": ["O", "O", "O", "O", "O", "O", "Hf", "Hf", "Hf", "Hf", "Hf", "Hf", "O", "O", "O", "O", "O", "O", "O", "O", "O", "O", "O", "O", "Hf", "Hf", "Hf", "Hf", "Hf", "Hf", "O", "O", "O", "O", "O", "O", "O", "O", "O", "O", "O", "O", "Hf", "Hf", "Hf", "Hf", "Hf", "Hf", "O", "O", "O", "O", "O", "O", "O", "O", "O", "O", "O", "O", "Hf", "Hf", "Hf", "Hf", "Hf", "Hf", "O", "O", "O", "O", "O", "O", "Ru", "Ru", "Ru", "Ru", "Ru", "Ru", "Ru", "Ru", "Ru", "Ru", "Ru", "Ru", "Ru", "Ru", "Ru", "Ru", "Ru", "Ru", "Ru", "Ru", "Ru", "Ru", "Ru", "Ru", "Ru", "Ru", "Ru", "Ru", "Ru", "Ru", "Ru", "Ru", "Ru", "Ru", "Ru", "Ru", "Ru", "Ru", "Ru", "Ru", "Ru", "Ru", "Ru", "Ru", "Ru", "Ru", "Ru", "Ru", "Ru", "Ru", "Ru", "Ru"], "positions_angstrom": [[-3.605, 6.698, 5.5], [1.488, 1.514, 5.5], [1.488, 6.698, 5.5], [-6.39, 4.166, 5.854], [3.794, 4.166, 5.854], [-1.298, 4.166, 5.854], [-4.824, 5.422, 6.414], [-9.917, 5.422, 6.414], [0.268, 5.422, 6.414], [-2.47, 7.946, 6.657], [2.623, 2.762, 6.657], [-2.47, 2.762, 6.657], [-0.964, 6.73, 7.155], [-6.056, 6.73, 7.155], [-0.964, 1.546, 7.155], [-4.054, 9.055, 7.583], [1.038, 3.871, 7.583], [-4.054, 3.871, 7.583], [-3.684, 6.386, 8.057], [-8.776, 6.386, 8.057], [1.408, 6.386, 8.057], [-6.828, 3.508, 8.587], [3.356, 3.508, 8.587], [-1.736, 3.508, 8.587], [-0.063, 7.555, 8.974], [-5.155, 7.555, 8.974], [-0.063, 2.372, 8.974], [-8.012, 4.947, 9.362], [2.172, 4.947, 9.362], [-2.92, 4.947, 9.362], [-1.264, 6.111, 9.732], [-6.357, 6.111, 9.732], [-1.264, 0.927, 9.732], [-4.505, 9.028, 10.377], [0.587, 3.844, 10.377], [-4.505, 3.844, 10.377], [-4.027, 6.51, 10.678], [1.056, 1.324, 10.688], [1.06, 6.511, 10.683], [-7.241, 4.248, 11.225], [2.925, 4.255, 11.243], [-2.147, 4.251, 11.23], [-0.508, 5.421, 11.626], [-5.589, 5.406, 11.607], [4.586, 5.402, 11.619], [-3.363, 8.016, 12.022], [1.712, 2.823, 12.026], [-3.354, 2.826, 12.015], [-1.688, 6.844, 12.418], [-6.782, 6.85, 12.375], [-1.69, 1.651, 12.422], [-4.873, 9.156, 12.909], [0.202, 3.978, 12.96], [-4.849, 3.964, 12.886], [-4.398, 6.529, 13.396], [0.661, 1.343, 13.42], [0.689, 6.536, 13.408], [-2.517, 8.798, 13.854], [2.527, 3.55, 13.881], [-2.488, 3.614, 13.87], [-0.875, 7.732, 14.261], [-6.038, 7.595, 14.249], [-0.964, 2.376, 14.308], [-8.765, 5.037, 14.637], [1.369, 4.994, 14.603], [-3.548, 5.114, 14.625], [-1.854, 6.217, 15.144], [-7.05, 6.105, 15.081], [3.053, 6.023, 15.067], [-5.049, 4.001, 15.328], [-5.087, 8.941, 15.361], [-0.015, 3.739, 15.538], [-3.234, 13.391, 17.348], [-7.145, 10.626, 17.201], [-9.909, 10.206, 17.286], [-5.912, 13.022, 17.313], [-8.746, 12.579, 17.313], [-11.575, 12.133, 17.19], [-14.217, 11.773, 17.319], [-7.544, 14.954, 17.371], [-10.276, 14.579, 17.327], [-13.022, 14.181, 17.371], [-15.705, 13.825, 17.329], [-11.899, 16.56, 17.21], [-4.372, 11.019, 17.338], [-7.055, 9.096, 19.366], [-5.883, 11.469, 19.404], [-8.617, 11.084, 19.346], [-4.689, 13.872, 19.428], [-7.458, 13.453, 19.399], [-10.198, 13.059, 19.363], [-12.937, 12.661, 19.428], [-11.344, 10.687, 19.433], [-8.994, 15.48, 19.397], [-11.756, 15.07, 19.387], [-14.48, 14.675, 19.428], [-15.676, 12.266, 19.382], [-3.132, 11.874, 19.384], [-3.241, 13.381, 21.54], [-7.158, 10.589, 21.54], [-9.9, 10.191, 21.54], [-5.983, 12.982, 21.54], [-8.725, 12.583, 21.54], [-11.467, 12.184, 21.54], [-14.209, 11.786, 21.54], [-7.55, 14.976, 21.54], [-10.292, 14.577, 21.54], [-13.034, 14.178, 21.54], [-15.776, 13.779, 21.54], [-11.859, 16.571, 21.54], [-4.416, 10.988, 21.54], [-7.028, 9.127, 23.668], [-5.853, 11.52, 23.668], [-8.595, 11.121, 23.668], [-4.678, 13.912, 23.668], [-7.42, 13.514, 23.668], [-10.162, 13.115, 23.668], [-12.904, 12.716, 23.668], [-11.337, 10.722, 23.668], [-8.986, 15.507, 23.668], [-11.728, 15.109, 23.668], [-14.47, 14.71, 23.668], [-15.646, 12.317, 23.668], [-3.111, 11.918, 23.668]]}, "run_times": ["search of a film's placings with PET-MAD (124 atoms): 141 s on 16 vCPUs (AMD EPYC).", "r²SCAN+rVV10 relaxation of a slab, 5 runs (52 to 124 atoms): 36 to 615 s each on 16 vCPUs (AMD EPYC).", "r²SCAN+rVV10 levels of a slab (124 atoms): 129 s on 16 vCPUs (AMD EPYC)."]}